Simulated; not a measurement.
{"formula": "ZrO2", "space_group": "P2_1/c", "property": "barrier to an ion's migration", "of": {"ion": "O", "charge": -2, "mechanism": "vacancy", "path": "the easiest"}, "method": {"name": "r²SCAN in a supercell, on paths from nudged elastic bands in the learned potential PET-MAD", "program": "The DFT code, with UPET 0.3.1 and ASE 3.30 for the paths", "known_error": "For doubly charged ions in crystals without moments we have compared only four barriers with measurements, which plain r²SCAN missed by 0.1 to 0.3 eV, three of them too low."}, "notes": ["The barrier is the least energy, above the lowest form of one isolated vacancy, at which the hops that were found join into an endless path. The energy to make the vacancy, its binding to other defects, and zero-point motion are left out.", "The supercell has 48 atoms and repeats every 8.6 Å, with the crystal's lattice held. The vacancy is made by removing O²⁻, against a uniform background charge, so no polaron goes with it.", "The potential's own values come from structures that the learned potential PET-MAD relaxed and DFT didn't. The potential was trained on r²SCAN, and has no notion of charge.", "An element's sites are numbered in the order in which the structure lists them.", "Fixed settings of the search for hops, unless a run says otherwise: BFGS relaxes the defect's forms to 0.015 eV/Å or for 150 steps, whichever comes first. A band starts with 5 to 9 images between its ends, and has springs of 1 eV/Å² and the improved tangent. FIRE moves it to 0.3 eV/Å or for 25 steps, and then, with its top image climbing and looser limits for the others, to 0.04 eV/Å or for 80 steps. A band that passes a resting place is split there. A top image that hasn't settled is then moved on its own, by BFGS. A hop is given up if its ends relax to other places, if over 0.12 eV/Å is left on its top image, or if an atom jumps over 2.2 Å between images. In a larger cell BFGS relaxes each form and saddle to 0.01 eV/Å or for 110 steps, with a saddle kept from moving along its band. Any band still running 120 minutes into the search is stopped, and so is any relaxation at 180 minutes.", "Fixed settings of DFT's correction of a hop: it takes up to 10 quasi-Newton steps, which start from the potential's force constants and move no atom over 0.2 Å. They end once the next is predicted to change the energy by under 0.02 eV, or 0.06 after the last that is allowed, and that change is added. A saddle whose first forces reach 0.15 eV/Å (rms) is also tested by a step off it.", "The remaining notes are on the crystal's structure and ground state.", "The gap in r²SCAN is typically 20 to 30% too narrow, by our tests."], "caution": "Some of these results are doubtful; see the notes after them.", "structure": {"cell": {"a": 5.154, "b": 5.226, "c": 5.332, "beta": 99.41}, "sites": [["Zr", "4e", 0.2239, 0.0422, 0.2903], ["O", "4e", 0.0503, 0.7428, 0.5224], ["O", "4e", 0.4313, 0.1673, 0.6551]], "relaxed_in": "r²SCAN", "starting_structure": "a measured one from the Crystallography Open Database"}, "values": {"barrier_eV": 0.79, "path_crosses_the_crystal": "along c", "hops_calculated_in_DFT": [{"between": "O2 and O2", "length_Å": 2.8, "direction": "in the bc plane", "saddle_above_the_lowest_form_eV": 0.79}], "energy_above_the_lowest_form_eV": {"O2": 0.0, "O1": 0.85}, "neighbours_of_the_moving_ion": {"at_the_limiting_saddle": "2 Zr at 2.06 to 2.14 Å and 6 O at 2.66 to 3.06 Å", "nearest_other_atom_there": "Zr at 2.78 Å", "nearest_Zr_there_had_they_not_moved": "1.93 to 2.31 Å", "nearest_Zr_when_it_is_on_its_lattice_site": "3 at 2.05 to 2.16 Å"}, "by_the_learned_potential_alone": {"barrier_without_size_correction_eV": 0.81, "energies_along_the_limiting_hop_without_size_correction_eV": [0.35, 0.36, 0.21, 0.04, 0.0, 0.17, 0.59, 0.81, 0.36, 0.34], "limiting_hop_bows_by_Å": 0.4}}, "ground_state": {"method": "r²SCAN", "program": "dft", "energy_above_hull_meV_per_atom": 0, "magnetic_order": "none"}, "notes_on_the_results": {"notes": ["As the potential relaxes it in this supercell, without DFT, the vacancy is lowest at O2. It is 0.47 eV higher at O1.", "The barrier isn't corrected for the strain between the defect and its periodic copies, which is often worth 0.1 eV. The potential's correction, from a cell of 288 atoms (16.0 Å), wasn't applied, since the potential is too far from r²SCAN here. By a sum over point charges, the charge's interaction with its copies makes the barrier too high by about 0.7 eV divided by the static permittivity, which wasn't calculated.", "In the potential, and before any correction for the cell's size, the limiting hop has a resting place on the way, 0.81 eV below the saddle.", "On the potential's vacancy and saddle, r²SCAN found forces of 0.20 eV/Å (rms). Relaxing them in r²SCAN moved atoms by up to 0.07 Å. That took 1 step for the vacancy and 1 step for the saddle.", "By the potential alone, on structures that it relaxed and with its size corrections, joining hops into one network in the bc plane takes 0.26 eV more than its own easiest path.", "Joining hops into one network in all three directions takes 1.21 eV, by a calculation that rests partly on structures which only the potential relaxed.", "In the supercell the potential has 0.81 eV for the saddle that limits its own easiest path, and on the same structures, with no atom moved, a second potential, PET-OMat, has 0.78 eV.", "The search follows a limited number of forms and hops, and can miss a lower path. Of 14 candidate hops, 9 were followed to a saddle."]}, "run_times": {"this_property": ["The learned potential PET-MAD, relaxations and nudged elastic bands for a vacancy's hops (47 atoms, at least 9 paths, minima and saddles relaxed again with 287 atoms): 4.8 min on 16 vCPUs (AMD EPYC).", "The learned potential PET-MAD, finite-difference Hessian to precondition DFT's steps, 3 runs (47 atoms): 50 to 61 s each on 4 vCPUs (AMD EPYC), summing to 2.8 min.", "r²SCAN single point, 9 runs (47 atoms, 1 k-point, charged cell): 7 to 21 s each on 4 vCPUs, summing to 1.7 min.", "Together these used 94 vCPU-minutes."]}}